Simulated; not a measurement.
{"formula": "NaMg4(AsO4)3", "space_group": "I-42d", "property": "dielectric response", "method": {"name": "r²SCAN perturbation theory, at 0 K", "program": "dft", "known_error": "In our tests against measurements, in r²SCAN, electronic permittivities of main-group and closed-shell compounds were typically 4% too high (65 crystals), and static ones under 20 were 4% off (85, mostly measured at room temperature)."}, "notes": ["The indices and the reflectance, at normal incidence, hold well below the gap and above the vibrations, and the polarisability is by Clausius and Mossotti's relation. A single permittivity is a mean over directions, and the single index and the reflectance follow from the mean electronic permittivity. The principal indices are listed lowest first, and the birefringence is their spread.", "Tensors have x along a and y in the plane of a and b, and a Born tensor is that of the atom at its site's listed position, with a row for each direction of the field. An element's sites are numbered in the structure's order.", "The listed frequencies are harmonic, at Γ and transverse, with each degenerate set given once. Stability away from Γ wasn't calculated.", "The static permittivity is for a cell that keeps its shape, so it leaves out any part from a piezoelectric strain.", "The remaining notes are on the crystal's structure and ground state.", "The gap in r²SCAN is typically 20 to 30% too narrow, by our tests."], "values": {"static_permittivity": 7.55, "electronic_permittivity": 2.92, "ionic_permittivity": 4.64, "refractive_index": 1.71, "principal_refractive_indices": [1.68, 1.721, 1.721], "birefringence": 0.041, "reflectance_below_the_gap": 0.068, "electronic_polarisability_Å3_per_formula_unit": 20.7, "static_permittivity_tensor": [[7.81, 0, 0], [0, 7.81, 0], [0, 0, 7.05]], "electronic_permittivity_tensor": [[2.96, 0, 0], [0, 2.96, 0], [0, 0, 2.82]], "born_charges_e": [{"site": "Na", "mean": 1.06, "tensor": [[0.98, -0.01, 0], [0.01, 0.98, 0], [0, 0, 1.21]]}, {"site": "Mg1", "mean": 2.33, "tensor": [[2.39, -0.02, 0], [0.06, 2.18, 0], [0, 0, 2.41]]}, {"site": "Mg2", "mean": 2.18, "tensor": [[2.25, 0, 0], [0, 2.4, -0.15], [0, -0.11, 1.87]]}, {"site": "As1", "mean": 3.4, "tensor": [[3.48, 0.1, 0], [-0.1, 3.48, 0], [0, 0, 3.25]]}, {"site": "As2", "mean": 3.26, "tensor": [[3.33, 0, 0], [0, 3.42, -0.07], [0, 0.1, 3.02]]}, {"site": "O1", "mean": -1.59, "tensor": [[-1.62, 0.12, -0.29], [0.13, -1.39, 0.28], [-0.36, 0.2, -1.77]]}, {"site": "O2", "mean": -1.69, "tensor": [[-2.1, -0.34, -0.21], [-0.45, -1.59, -0.27], [-0.19, -0.23, -1.39]]}, {"site": "O3", "mean": -1.71, "tensor": [[-1.45, -0.19, -0.22], [-0.17, -2.07, -0.38], [-0.25, -0.44, -1.6]]}], "infrared_active_frequencies_cm-1": [113, 133, 139, 153, 159, 162, 165, 180, 196, 212, 227, 245, 260, 275, 275, 289, 297, 301, 303, 321, 323, 336, 345, 348, 358, 373, 377, 396, 410, 420, 433, 459, 469, 490, 504, 509, 526, 778, 798, 804, 804, 823, 831, 851, 861, 875], "permittivity_that_each_adds": [0.33, 0.07, 0.0, 0.01, 0.01, 0.02, 0.06, 0.0, 0.14, 0.0, 0.01, 0.03, 0.32, 0.09, 0.07, 0.36, 0.1, 0.49, 0.02, 0.01, 0.2, 0.14, 0.47, 0.04, 0.09, 0.0, 0.01, 0.2, 0.23, 0.16, 0.03, 0.04, 0.19, 0.13, 0.01, 0.0, 0.01, 0.04, 0.01, 0.15, 0.2, 0.09, 0.02, 0.03, 0.0, 0.0], "other_optical_frequencies_cm-1": [156, 158, 162, 166, 177, 191, 200, 215, 232, 233, 245, 254, 267, 294, 295, 343, 346, 347, 356, 369, 412, 414, 416, 417, 427, 457, 490, 506, 507, 517, 550, 802, 804, 809, 832, 834, 865, 869, 880, 881], "highest_polar_longitudinal_frequency_cm-1": 909}, "structure": {"cell": {"a": 6.81, "c": 19.163}, "sites": [["Na", "4a", 0, 0, 0], ["Mg", "8c", 0, 0, 0.2708], ["Mg", "8d", 0.2572, 0.25, 0.125], ["As", "4b", 0, 0, 0.5], ["As", "8d", 0.845, 0.25, 0.125], ["O", "16e", 0.0077, 0.2034, 0.1906], ["O", "16e", 0.0461, 0.224, 0.3491], ["O", "16e", 0.0579, 0.2068, 0.5441]], "relaxed_in": "r²SCAN", "starting_structure": "a measured one from the Crystallography Open Database"}, "ground_state": {"method": "r²SCAN", "program": "dft", "energy_above_hull_meV_per_atom": 0, "magnetic_order": "none"}, "notes_on_the_results": {"notes": ["Of the 4.64 that the ions add to the mean permittivity, 0.49 comes from the vibration at 301 cm⁻¹ (kinetic energy 50% O, 32% Mg and 11% Na) and 0.47 from that at 345 cm⁻¹ (55% Mg and 38% O). The lowest vibration that adds 0.1 or more is at 113 cm⁻¹ (41% O, 35% As and 15% Na), and adds 0.33. The polar vibrations' mean frequency, weighted by what each adds and taken over inverse squares, is 256 cm⁻¹.", "The lowest optical vibration's kinetic energy is 41% O, 35% As and 15% Na, and the highest one's 87% O and 13% As."]}, "run_times": {"this_property": ["r²SCAN DFPT Γ-point phonons, permittivity and Born charges with their ground state (40 atoms, 32 k-points, further k-points of its own for the field's response): 2.9 min on 16 vCPUs (Intel Xeon)."]}}